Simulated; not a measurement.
{"formula": "Zn2CoWO6", "space_group": "R3", "property": "lattice thermal conductivity", "of": {"temperature_K": 300}, "method": {"name": "the phonons' Boltzmann equation with three-phonon, four-phonon and isotope scattering but none by spins, and wave-like tunnelling between branches, on forces from r²SCAN+U", "program": "The DFT code, phono3py 4.13 and FourPhonon 1.3, with our own scripts for the force constants", "known_error": "In our test of r²SCAN near 300 K on 7 crystals with such strongly damped phonons, it was typically a factor of 1.4 from the measured value, and mostly too low. None of those was a metal or a magnet, or held hydrogen."}, "notes": ["The crystal is taken as perfectly ordered, and any mixing of its elements on one kind of site, as in a solid solution, would usually lower the conductivity, and greatly if their masses differ widely.", "The conductivity is a mean over directions, for the perfect lattice as it is at 0 K, whether or not that survives to this temperature.", "The force constants were fitted to the forces in 70 randomly displaced supercells, with Born charges found by perturbation theory with PBEsol+U, on the crystal as relaxed in that, with a U of 3.32 eV on Co and 6.2 eV on W.", "The forces are those of the antiferromagnetic state that was calculated, at 0 K. Heat that the spins carry is left out, and so is their scattering of phonons. That scattering would lower the lattice's part, above all where the spins are disordered. In our test at 300 K, MnF₂, MnO and MnTe, and NiO and Fe₂O₃ with a U, came out at 0.7 to 1.4 times their measured conductivities, but Cr₂O₃ at 3.4 times.", "The strongest bonds set the cubic forces' share, which says little of a loosely held atom.", "The carriers' medians are weighted by the heat that each mode carries, and that of the free path needn't be the product of the other two. These medians follow whichever modes still carry the heat, so more scattering can raise them.", "Branches are counted from the lowest at each wavevector.", "The phonons' mesh has 1,089 wavevectors, and a listed mode's share of the heat is that of all its equivalent wavevectors together. The modes nearest Γ also stand for the longer waves that the mesh misses, so their shares, and those of the lowest frequencies, depend on the mesh. The four-phonon rates are sampled at random, so the lifetime and share of a mode that is scattered mostly that way can be far off.", "Tunnelling between branches is in the conductivity, and is left out of the shares of the heat and of the medians.", "An element's sites are numbered in the order in which the structure lists them.", "The heat capacity and the diffusivity too are the vibrations' alone.", "Wavevectors q are in the reciprocal axes of the conventional cell.", "The values leave out spin–orbit coupling.", "The remaining notes are on the crystal's structure and ground state.", "In our tests on oxides, the gap in r²SCAN with a U missed measured ones by 0.5 eV on average, and was about as often too wide as too narrow.", "r²SCAN+U can choose the wrong magnetic order, or give one to a crystal that really has none."], "caution": "Some of these results are doubtful; see the notes after them.", "values": {"conductivity_W_per_m_K": 2.3, "conductivity_by_axis_W_per_m_K": {"a": 2.3, "b": 2.3, "c": 2.2}, "isotopically_pure_conductivity_W_per_m_K": 2.3, "conductivity_in_100_nm_grains_W_per_m_K": 1.9, "conductivity_by_axis_within_one_100_nm_grain_W_per_m_K": {"a": 1.9, "b": 1.9, "c": 1.8}, "frequency_below_which_heat_is_carried_in_100_nm_grains_cm-1": {"50%": 80, "90%": 298}, "percent_of_heat_by_the_lowest_three_branches_in_100_nm_grains": 53, "lattice_thermal_diffusivity_mm2_per_s": 0.75, "isochoric_heat_capacity_MJ_per_m3_K": 3.01, "heat_carriers": {"median_free_path_nm": 9.7, "median_speed_km_per_s": 2.5, "median_lifetime_ps": 3.8, "percent_of_heat_capacity_that_carries_half_the_heat": 0.81}, "frequency_below_which_heat_is_carried_cm-1": {"50%": 69, "90%": 274}, "percent_of_heat_by_frequency_cm-1": {"0 to 50": 39, "50 to 100": 30, "100 to 150": 10, "150 to 200": 6, "200 to 250": 3, "250 to 300": 4, "300 to 350": 4, "over 350": 4}, "percent_of_heat_by_branch": {"1": 18, "2": 27, "3": 16, "4": 12, "5": 2, "6": 2, "7 to 30": 23}, "modes_that_carry_the_most_heat": [{"branch": 2, "at": "q = (1/11, 0, 0)", "equivalent_wavevectors": 6, "frequency_cm-1": 21, "speed_km_per_s": 3.0, "lifetime_ps": 36, "percent_of_heat": 6.6}, {"branch": 1, "at": "q = (1/11, 0, 0)", "equivalent_wavevectors": 6, "frequency_cm-1": 19, "speed_km_per_s": 2.8, "lifetime_ps": 43, "percent_of_heat": 6.6}, {"branch": 3, "at": "q = (0, 0, 1/3)", "equivalent_wavevectors": 2, "frequency_cm-1": 46, "speed_km_per_s": 5.3, "lifetime_ps": 20, "percent_of_heat": 5.0}, {"branch": 1, "at": "q = (0, 1/11, 1/3)", "equivalent_wavevectors": 6, "frequency_cm-1": 31, "speed_km_per_s": 2.9, "lifetime_ps": 16, "percent_of_heat": 2.6}, {"branch": 4, "at": "q = (1/11, 1/11, 0)", "equivalent_wavevectors": 6, "frequency_cm-1": 72, "speed_km_per_s": 4.7, "lifetime_ps": 5.8, "percent_of_heat": 2.0}, {"branch": 2, "at": "q = (0, 0, 1/3)", "equivalent_wavevectors": 2, "frequency_cm-1": 23, "speed_km_per_s": 2.7, "lifetime_ps": 28, "percent_of_heat": 1.9}, {"branch": 1, "at": "q = (1/11, 0, 1/3)", "equivalent_wavevectors": 6, "frequency_cm-1": 28, "speed_km_per_s": 2.6, "lifetime_ps": 12, "percent_of_heat": 1.6}, {"branch": 4, "at": "q = (2/11, 0, 0)", "equivalent_wavevectors": 6, "frequency_cm-1": 80, "speed_km_per_s": 4.8, "lifetime_ps": 4.7, "percent_of_heat": 1.6}], "heat_capacity_weighted_anharmonic_linewidth_percent_of_frequency": 5.2, "cubic_forces_at_classical_thermal_displacements_percent_of_harmonic": 16, "four_phonon_percent_of_heat_carrying_phonons_scattering": 16, "tunnelling_percent_of_conductivity": 22}, "structure": {"cell": {"a": 5.184, "c": 13.844}, "sites": [["Zn", "3a", 0, 0, 0], ["Zn", "3a", 0, 0, 0.4615], ["Co", "3a", 0, 0, 0.7104], ["W", "3a", 0, 0, 0.2123], ["O", "9b", 0.0147, 0.6451, 0.9469], ["O", "9b", 0.0493, 0.3677, 0.783]], "relaxed_in": "r²SCAN+U (U = 2.3 eV on Co and 3 eV on W)", "starting_structure": "a calculated one from the Alexandria database"}, "ground_state": {"method": "r²SCAN+U", "program": "dft", "energy_above_hull_meV_per_atom": 57, "magnetic_order": "antiferromagnetic"}, "notes_on_the_results": {"notes": ["The conductivity would be 31% higher without four-phonon scattering, and unchanged in the relaxation-time approximation.", "Our own correction for the longest sound waves, which phono3py's mesh samples poorly, gives 11% of the conductivity.", "The grains' walls are taken to scatter every phonon. The conductivity in grains includes 0.50 W/(m K) of tunnelling, which was calculated again with the walls' scattering added to the modes' widths. The values by axis within one grain include tunnelling.", "Tunnelling isn't calculated again for the mean values without four-phonon scattering and with one isotope of each element, but is held at 0.50 W/(m K).", "By the fitted force constants, the lowest optical mode at Γ is 63 cm⁻¹, moving the atoms mostly along c, with 85% of its kinetic energy on Zn (83% on Zn2); and the lowest mode of the waves that double the cell, at q = (1/2, 0, 1/2), is 46 cm⁻¹, moving the atoms mostly along c, with 89% of its kinetic energy on Zn (84% on Zn2). A mode can be low because its atoms are heavy, so these shares needn't show which atom is held most loosely.", "At 300 K its phonons are strongly damped. Heat then also shifts their frequencies, which is left out, and can change the value by a third or more.", "A separate calculation of its harmonic spectrum, by frozen waves, found no imaginary mode at its own wavevectors."]}, "run_times": {"this_property": ["Drawing of randomly displaced supercells: 3 s on 4 vCPUs (AMD EPYC).", "r²SCAN+U single point, 74 runs (spin-polarised): from 13 s (60 atoms, 2×2×2 k-mesh) to 2.7 min (100 atoms, 2×2×2 k-mesh) on 16 vCPUs, summing to 81 min.", "PBEsol+U single point, 4 runs (20 atoms, spin-polarised): from 11 s (32 k-points, light settings) to 17 s (49 k-points) on 4 vCPUs (Intel Xeon), summing to 55 s.", "PBEsol+U single point (20 atoms, 196 k-points, spin-polarised): 6 s on 16 vCPUs (AMD EPYC).", "PBEsol+U search for the lowest filling of the orbitals, 2 runs (20 atoms, 16 k-points, spin-polarised, light settings): 9 to 62 s each on 4 vCPUs (Intel Xeon).", "PBEsol+U relaxation (20 atoms, 49 k-points, spin-polarised, 7 steps): 13 s on 16 vCPUs (Intel Xeon).", "PBEsol+U single point with band energies, 2 runs (20 atoms, 196 k-points, spin-polarised): 7 s (bands at 14 k-points) and 22 s (bands at 48 k-points) on 16 vCPUs.", "PBEsol+U DFPT permittivity and Born charges with their ground state (20 atoms, 81 k-points, further k-points of its own for the field's response, spin-polarised): 38 s on 16 vCPUs (AMD EPYC).", "phono3py and FourPhonon, phonon Boltzmann transport with three-phonon scattering and randomly sampled four-phonon processes, after a fit of force constants to given forces (10 atoms, 1,089 three-phonon q-points): 3.4 min on 16 vCPUs (Intel Xeon).", "Together these used 23 vCPU-hours."]}}